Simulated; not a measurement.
{"property": "core-level binding energies and their shifts (XPS)", "surface": "bare Al(111)", "species": "What this step leaves on the surface.", "step": "Dissociative adsorption, on bare Al(111): SiCl₄ dissociates at its bond to Cl", "equation": "SiCl₄ → SiCl₃* + Cl*", "notation": "A star marks what is bound to the surface.", "molecules": ["SiCl₄, silicon tetrachloride"], "structure_from": "r²SCAN+rVV10 in our DFT code relaxed it, after a search with a learned potential. In that functional the step's energy is -1.06 eV, where a negative one is downhill. That doesn't show that the step occurs, and the product may have lower forms.", "series": ["Core levels after a step on several surfaces: SiCl₄ dissociates at its bond to Cl, changing the surface", "Core levels after a step on bare Al(111): MCl₄ dissociates at its bond to Cl, changing the central atom M", "Core levels after a step on bare Al(111): SiL₄ dissociates at its bond to L, changing the ligand L", "Core levels after a step on bare Al(111): a precursor of Si dissociates at its bond to Cl, changing the rest of the precursor"], "slab": "The slab was cut from the bulk crystal, with 4 atomic layers. The lowest 2 are held at the bulk's places. Here its cell has 64 Al, Si and 4 Cl in all, on 1.10 nm², which makes 0.91 of the added species per nm².", "definition": "A binding energy is the energy that takes one electron out of that atom's core shell, with the other electrons relaxed and the nuclei held, as in the main line of an X-ray photoelectron spectrum (XPS). It counts from the Fermi level. For a shift from a gas, the clean face's work function is added. A shift is this line less the other, so that a positive one is a higher binding energy. Its initial-state part is the change in the depth of the shell's Kohn–Sham level without a hole, and its final-state part is the rest, which is negative where the hole is better screened. Satellites, multiplets and vibrations are left out.", "method": "Plane-wave PAW DFT in VASP 6.6.1, in r²SCAN, RPBE and PBEsol, all on that one structure, with a cutoff of 450 eV, real-space projectors, Gaussian smearing of 0.15 eV, a Γ-centred 3×3 mesh, and the Coulomb kernel cut off across the vacuum. The PAW files are Al_GW, Si_GW and Cl_GW. Each energy is the difference of two self-consistent total energies, with and without the hole (ΔSCF). The hole is spherical and has no spin, and the rest of the core is frozen. The runs have no spin. The electron goes to the Fermi level. Our own classical correction, for a charge and its mirror image with the calculated dipole, takes out the repulsion of the hole's periodic images. Charges are Bader's, from critic2, and count the hole's own. They're only a rough guide to a shift, since a hole makes its atom's basin swell, and the border between two atoms of one element moves easily. So a species' gain of Bader electrons overstates what the hole draws from the slab, most of all where its atom is bonded to the surface. A bond here is a distance within about 0.4 Å of the sum of two covalent radii.", "scale": "The calculation gives only differences, so each functional is made to match one measured line of each element, which no shift depends on: Si 2p3/2 at 107.1 eV in SiH4 gas (our estimate from the 107.3 eV that Ozaki et al., 2016 give for Si 2p, which we take for the doublet's centre); Cl 2p3/2 at 207.39 eV in HCl gas (as given by Beach, 1985); Al 2p3/2 at 72.7 eV from the Fermi level in aluminium (as given by Preobrajenski et al., 2021).", "known_errors": "Our lab check was on faces of metals, clean and with atoms or small molecules. r²SCAN missed 19 measured shifts of the substrate's own top atoms by 0.07 eV on average, or 20% of their mean size (RPBE by 0.06 eV and PBEsol by 0.06 eV), and by 0.1 at most, and had the right sign in 15 of the 15 of 0.2 eV or more. It missed 34 binding energies by 0.20 eV on average, or 0.05% (RPBE by 0.26 eV and PBEsol by 0.27 eV), and by 0.7 at most. In a change of those from one species or surface to another it missed by 0.29 eV, or 23% of the changes' mean size. That met our own marks. It had no case like this one, with such a species on this sort of substrate, so these values' errors may be larger. On the molecules by which we chose the PAW files, r²SCAN's shifts differed on average from those of all-electron PySCF, whose whole core relaxes, by 0.18 eV for Si (7%; 6 molecules; 0.11 eV in the final-state part alone), 0.09 eV for Cl (3%; 7 molecules; 0.03 eV in the final-state part alone) and 0.15 eV for Al (6%; 6 molecules; 0.09 eV in the final-state part alone). In tests on Al, Cu or Ru, a line moved by 0.02 eV on average and 0.07 at most with the holes twice as far apart, at the same coverage (6 holes, in PBEsol); by 0.01 eV on average and 0.02 at most with a finer k-mesh (6 holes, in PBEsol); by 0.04 eV on average and 0.14 at most with a cutoff of 600 eV and exact projectors (6 holes, in r²SCAN). At the top of a tall species the holes' distance moved one by 0.11 eV. No thicker slab of a metal was tested. No shift of a surface species from a free molecule was checked against measurements, and such a one also has the error of the face's vacuum level. The lines are for this coverage, and include the field of the species in the other cells. In three PBEsol tests outside metals, a quarter of the coverage moved a line by 0.14 to 0.37 eV, or 14 to 27% of the species' change to the vacuum level. A line also depends on its structure: bonds 0.02 Å shorter moved one molecule's Hf 4f by 0.22 eV.", "substrate": {"about": "Its own lines are of a hole in a supercell of 64 atoms of the bulk crystal, at the slab's calculated lattice. The scales' crystals have lattices of their own, so even a pure metal's line can differ a little from the one that sets its scale.", "binding_energy_eV": {"Al 2p3/2": {"r²SCAN": 72.65, "RPBE": 72.64, "PBEsol": 72.64}}, "clean_face's_work_function_eV": {"r²SCAN": 4.07, "RPBE": 3.97, "PBEsol": 4.1}, "work_function_with_the_species_in_r²SCAN_eV": 5.07}, "lines": [{"line": "Si 2p3/2", "atom": "Si1", "which_is": "Si in Cl3Si, bonded to 3 Cl, and to Al of the surface", "atoms_like_it_with_itself": 1, "bond_lengths_ang": {"Cl": [2.07, 2.08, 2.08], "surface Al": [2.47]}, "height_over_the_clean_face's_outermost_heavy_atom_ang": 2.6, "binding_energy_eV": {"r²SCAN": 101.54, "RPBE": 101.46, "PBEsol": 101.51}, "shifts": [{"from": "free SiCl4's Si bonded to 4 Cl", "eV": {"r²SCAN": -4.59, "RPBE": -4.49, "PBEsol": -4.37}, "initial-state_part_in_r²SCAN_eV": -1.92, "final-state_part_in_r²SCAN_eV": -2.67}], "in_r²SCAN": {"bader_charge_without_and_with_the_hole_e": [1.54, 1.14], "species'_gain_of_bader_electrons_with_the_hole": 0.62, "correction_for_the_hole's_images_already_included_eV": -0.03}}, {"line": "Cl 2p3/2", "atom": "Cl2", "which_is": "Cl, bonded to Al of the surface", "atoms_like_it_with_itself": 1, "bond_lengths_ang": {"surface Al": [2.18]}, "height_over_the_clean_face's_outermost_heavy_atom_ang": 2.5, "binding_energy_eV": {"r²SCAN": 198.0, "RPBE": 198.05, "PBEsol": 198.11}, "shifts": [{"from": "free SiCl4's Cl bonded to Si", "eV": {"r²SCAN": -4.64, "RPBE": -4.59, "PBEsol": -4.49}, "initial-state_part_in_r²SCAN_eV": -2.0, "final-state_part_in_r²SCAN_eV": -2.64}], "in_r²SCAN": {"bader_charge_without_and_with_the_hole_e": [-0.82, -0.09], "species'_gain_of_bader_electrons_with_the_hole": 0.35, "correction_for_the_hole's_images_already_included_eV": -0.03}}, {"line": "Cl 2p3/2", "atom": "Cl3", "which_is": "Cl in Cl3Si, bonded to Si", "atoms_like_it_with_itself": 3, "bond_lengths_ang": {"Si": [2.08]}, "height_over_the_clean_face's_outermost_heavy_atom_ang": 3.4, "binding_energy_eV": {"r²SCAN": 199.26, "RPBE": 199.24, "PBEsol": 199.26}, "shifts": [{"from": "free SiCl4's Cl bonded to Si", "eV": {"r²SCAN": -3.39, "RPBE": -3.4, "PBEsol": -3.34}, "initial-state_part_in_r²SCAN_eV": -1.1, "final-state_part_in_r²SCAN_eV": -2.29}], "in_r²SCAN": {"bader_charge_without_and_with_the_hole_e": [-0.76, -0.06], "species'_gain_of_bader_electrons_with_the_hole": 0.47, "correction_for_the_hole's_images_already_included_eV": -0.08}}, {"line": "Al 2p3/2", "atom": "Al4", "which_is": "surface Al bonded to 9 Al, and to Si of the species", "atoms_like_it_with_itself": 1, "bond_lengths_ang": {"Al": "2.82 to 2.90", "species Si": [2.47]}, "height_over_the_clean_face's_outermost_heavy_atom_ang": 0.1, "binding_energy_eV": {"r²SCAN": 72.54, "RPBE": 72.59, "PBEsol": 72.6}, "shifts": [{"from": "the substrate's own line", "eV": {"r²SCAN": -0.11, "RPBE": -0.05, "PBEsol": -0.04}, "initial-state_part_in_r²SCAN_eV": -0.17, "final-state_part_in_r²SCAN_eV": 0.06}], "in_r²SCAN": {"bader_charge_without_and_with_the_hole_e": [0.63, -1.0], "correction_for_the_hole's_images_already_included_eV": 0.0}}, {"line": "Al 2p3/2", "atom": "Al5", "which_is": "surface Al bonded to 6 Al, and to Cl of the species", "atoms_like_it_with_itself": 1, "bond_lengths_ang": {"Al": [2.84, 2.85, 2.85, 2.86, 2.86, 2.86], "species Cl": [2.18]}, "height_over_the_clean_face's_outermost_heavy_atom_ang": 0.3, "binding_energy_eV": {"r²SCAN": 73.02, "RPBE": 73.04, "PBEsol": 73.04}, "shifts": [{"from": "the substrate's own line", "eV": {"r²SCAN": 0.37, "RPBE": 0.4, "PBEsol": 0.39}, "initial-state_part_in_r²SCAN_eV": 0.28, "final-state_part_in_r²SCAN_eV": 0.09}], "in_r²SCAN": {"bader_charge_without_and_with_the_hole_e": [0.86, -0.39], "correction_for_the_hole's_images_already_included_eV": 0.0}}], "agreement_of_the_functionals": {"shifts_whose_sign_they_agree_on": 4, "shifts_whose_sign_they_disagree_on": 0, "other_shifts_within_0.1_eV_of_zero_in_one_or_more": 1, "their_mean_span": "0.11 eV, or 4% of the shifts' mean size"}, "clean_face's_top_atoms'_binding_energies_in_r²SCAN_eV": ["Al bonded to 9 Al, 0.0 Å deep: 72.58", "Al bonded to 12 Al, 2.3 Å deep: 72.63"], "structure": {"about": "In Å, with z along the outward normal. The atoms with lines are numbered, and the rest of the species and the slab's nearest atoms follow.", "cell_ang": [[11.281, 0.0, 0.0], [-5.641, 9.77, 0.0], [0.0, 0.0, 21.0]], "atoms": ["Si1 0.00 0.00 0.00", "Cl2 2.87 -4.96 -0.06", "Cl3 1.07 1.58 0.83", "Al4 0.02 -0.01 -2.47", "Al5 2.85 -4.89 -2.24", "Cl 0.82 -1.72 0.82", "Cl -1.91 0.15 0.80", "Al -1.38 2.44 -2.62", "Al 1.45 -2.46 -2.61", "Al 2.85 -0.01 -2.60", "Al 1.45 2.45 -2.60", "Al -1.40 -2.46 -2.60", "Al 4.26 -2.44 -2.61", "Al -2.82 -0.02 -2.59", "Al 5.68 -4.90 -2.61", "Al 1.42 -7.34 -2.61", "Al 0.01 -4.90 -2.60", "Al -1.38 0.79 -4.88", "Al 0.02 -1.62 -4.88", "Al 1.42 0.80 -4.88", "Al -2.80 3.28 -4.86", "Al -4.19 5.67 -4.87", "Al -1.41 5.68 -4.87"]}, "run_times": ["the ground state of a slab in VASP, in PBEsol and then RPBE and then r²SCAN (69 atoms): 427 s on 16 vCPUs (AMD EPYC).", "a core hole of a slab in VASP, in PBEsol and then RPBE and then r²SCAN, 5 runs (69 atoms): 390 to 865 s each on 16 vCPUs (AMD EPYC, Intel Xeon)."]}